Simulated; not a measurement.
{"formula": "La6RuTe5", "space_group": "C2/m", "property": "band gap", "method": {"name": "HSE06, without phonons or spin–orbit coupling", "program": "dft", "known_error": "In our tests HSE06 left no gap in two magnets that are measured to have one of about 1 eV or more."}, "notes": ["The calculation keeps the crystal's symmetry, so it could miss a gap that needs orbitals or charges to order, or atoms to pair.", "Spin–orbit coupling, which is left out, can open a gap in a partly filled 4d or 5d shell.", "An atomic sphere holds only a third to three quarters of a 4d or 5d ion's spin."], "caution": "The crystal's structure or ground state is in some doubt; see the notes after the results.", "structure": {"cell": {"a": 7.93, "b": 13.63, "c": 7.855, "beta": 109.49}, "sites": [["La", "4i", 0.2184, 0, 0.7666], ["La", "8j", 0.2228, 0.1486, 0.2253], ["Ru", "2a", 0, 0, 0], ["Te", "2d", 0, 0.5, 0.5], ["Te", "4g", 0, 0.3351, 0], ["Te", "4h", 0, 0.18, 0.5]], "relaxed_in": "r²SCAN+rVV10", "starting_structure": "a guess, made by putting other elements into another crystal's structure, and relaxing or resizing it with learned potentials"}, "values": {"band_gap_eV": 0.0, "sizes_of_the_largest_moments_within_atomic_spheres_μB": {"Ru": 0.28, "La": 0.15}}, "ground_state": {"method": "r²SCAN+rVV10", "program": "dft", "energy_above_hull_meV_per_atom": 0, "band_gap_eV": 0.0, "band_gap_with_spin_orbit_eV": 0.0, "magnetic_order": "antiferromagnetic", "kind_of_order_is_decided_in_this_method": false}, "notes_on_the_results": {"notes": ["The remaining notes are on the crystal's structure and ground state.", "The magnetic order is undecided, since the lowest states are too close to rank with confidence. DFT often gives a metal weak moments that the real one lacks, so this one's may not be real."]}, "run_times": {"this_property": ["HSE06 single point with band energies (24 atoms, 12 k-points, bands at 11 k-points, spin-polarised): 1.9 min on 32 vCPUs (AMD EPYC).", "PBEsol+U single point (24 atoms, 4 k-points, spin-polarised): 15 s on 4 vCPUs (AMD EPYC).", "HSE06 single point (24 atoms, 12 k-points, spin-polarised): 47 s on 32 vCPUs (AMD EPYC).", "Together these used 86 vCPU-minutes."]}}